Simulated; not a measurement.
{"series": "Wet etching of Si(SiH₃)(OH)₂–H, with 3 further water molecules", "what_changes": "the etchant", "about": "These values are gathered from the members' own records, and the series may have further members that aren't given here. A pair of members is compared in the methods that have both. The methods disagree on it if two put it in opposite orders, each by more than any stated margin, and it's otherwise too close to tell if one is within that margin. Signs are counted likewise. A percentage is null where the mean size is within the margin. Agreement between methods doesn't show that they're right.", "quantities": [{"quantity": "the free-energy barrier at 25 °C, in kJ/mol, as the largest rise from the separate reactants, their complex or an intermediate", "methods_and_checks": ["Each cluster is a free molecule, whose name gives the bond that breaks after a dash, or as atoms 1 and 2 of its SMILES, and one step's rate isn't a film's etch rate. The functionals' values are def2-TZVPD single points by PySCF 2.15.1, in SMD water unless another continuum is named, on B3LYP-D4's structures, which a learned potential proposed, and with B3LYP-D4's vibrations. Any CCSD(T) is Psi4 1.11's DLPNO, with MP2's correction to the basis limit and ωB97M-V's solvation. The separate reactants are the cluster alone, and the etchant with its waters, each at 1 mol/L but for water, which is pure. Every method's barrier is along the path whose top is the lowest found by ωB97M-V, though it may start from a minimum beside that path, and every method's highest free energy is on that same path, which needn't be the lowest by the other methods. These calculations missed their check against measurements. ωB97M-V's barriers are 13 kJ/mol (17%) off on average for molecules in water, and order 49 of 53 clearly different pairs rightly, but its differences are about as far off as the measured ones are large. Against films' etch rates it's 27 kJ/mol (30%) off for Si, Ge and their compounds, and 44 (54%) too low for metals' oxides. It orders only 24 of 35 clear pairs of films rightly, and wrongly makes nitride faster than silica in dilute HF, and Ge slower than Si in H₂O₂.", {"for": ["OH⁻", "H₃O⁺ (hydrolysis)", "water, helped by H₃PO₄", "water, helped by NH₃"], "about": "Water's own path also runs in such a bath, so a barrier above water's doesn't mean that this etchant slows the step."}, {"for": ["H₃O⁺ (hydrolysis)"], "about": "H₃O⁺ has to stay beside the bond, and one of its own few waters attacks, so its barrier is probably higher than in a bath. "}, {"for": ["HF with H₃O⁺", "F⁻ with NH₄⁺", "HF₂⁻ with NH₄⁺", "H₂O₂ with HF, as an oxidant", "H₂O₂ with F⁻, as an oxidant", "H₂O₂ with NH₃, as an oxidant", "H₂O₂ with HCl, as an oxidant", "peracetic acid with HF, as an oxidant", "H₂SO₅, as an oxidant"], "about": "The etchant's parts start together, and the cost of bringing them together from a dilute bath is left out."}, {"for": ["H₂O₂, as an oxidant", "HO₂⁻, as an oxidant", "peracetic acid, as an oxidant", "H₂O₂ with HF, as an oxidant", "H₂O₂ with F⁻, as an oxidant", "H₂O₂ with NH₃, as an oxidant", "H₂O₂ with HCl, as an oxidant", "peracetic acid with HF, as an oxidant", "H₂SO₅, as an oxidant"], "about": "In our oxidations by peroxides, ωB97M-V is on average 14 kJ/mol (about 12% of the barrier) above CCSD(T) at 100 highest saddles whose O–O is over 1.7 Å, by up to 49, but on average level with it at 292 shorter ones. So a barrier with a long O–O is probably too high, and its choice between two mechanisms with unlike O–O lengths is unreliable."}, {"for": ["H₂O₂, as an oxidant", "HO₂⁻, as an oxidant", "peracetic acid, as an oxidant", "H₂O₂ with HF, as an oxidant", "H₂O₂ with F⁻, as an oxidant", "H₂O₂ with NH₃, as an oxidant", "H₂O₂ with HCl, as an oxidant", "peracetic acid with HF, as an oxidant", "H₂SO₅, as an oxidant", "ClO⁻, as an oxidant"], "about": "The products' complex is the lowest oxidised form that was found, which may lie further steps beyond the last saddle."}, {"for": ["ClO⁻, as an oxidant"], "about": "The search sought only the transfer of the oxidant's O, and not of its Cl, which may be much faster."}], "members": [{"member": "water", "note": "Associative.", "ωB97M-V": 96.8, "PBE0-D3(BJ)": 83.3, "r²SCAN-D4": 74.3, "LC-ωPBE-D3(BJ)": 97.6, "CCSD(T)": 106.2, "ωB97M-V in C-PCM": 100.5}, {"member": "OH⁻", "note": "Associative.", "ωB97M-V": 42.2, "PBE0-D3(BJ)": 49.1, "r²SCAN-D4": 44.5, "LC-ωPBE-D3(BJ)": 45.5, "CCSD(T)": 47.4, "ωB97M-V in C-PCM": 39.0}, {"member": "H₃O⁺ (hydrolysis)", "note": "Direct.", "PBE0-D3(BJ)": 104.5, "r²SCAN-D4": 91.3, "LC-ωPBE-D3(BJ)": 115.4, "CCSD(T)": 122.0, "ωB97M-V in C-PCM": 118.3}, {"member": "HF", "note": "Associative.", "ωB97M-V": 64.4, "PBE0-D3(BJ)": 55.8, "r²SCAN-D4": 46.7, "LC-ωPBE-D3(BJ)": 68.3, "CCSD(T)": 71.7, "ωB97M-V in C-PCM": 66.1}, {"member": "F⁻", "note": "Associative.", "ωB97M-V": 68.2, "PBE0-D3(BJ)": 65.5, "LC-ωPBE-D3(BJ)": 80.4, "CCSD(T)": 79.0, "ωB97M-V in C-PCM": 57.5}, {"member": "HF₂⁻", "note": "Associative.", "ωB97M-V": 58.9, "PBE0-D3(BJ)": 56.5, "r²SCAN-D4": 48.5, "LC-ωPBE-D3(BJ)": 65.5, "CCSD(T)": 68.0, "ωB97M-V in C-PCM": 54.0}, {"member": "HF with H₃O⁺", "note": "Associative. Its zero leaves out the coming together of HF and H₃O⁺ from a dilute bath, whose free energy is +21 kJ/mol by ωB97M-V at 1 mol/L, from three waters round each.", "ωB97M-V": 67.5, "PBE0-D3(BJ)": 62.2, "r²SCAN-D4": 49.5, "LC-ωPBE-D3(BJ)": 73.0, "CCSD(T)": 72.9, "ωB97M-V in C-PCM": 74.8}, {"member": "F⁻ with NH₄⁺", "note": "Associative. Its zero leaves out the coming together of F⁻ and NH₄⁺ from a dilute bath, whose free energy is −6 kJ/mol by ωB97M-V at 1 mol/L, from three waters round each.", "ωB97M-V": 76.0, "PBE0-D3(BJ)": 65.1, "r²SCAN-D4": 51.9, "LC-ωPBE-D3(BJ)": 85.3, "CCSD(T)": 83.0, "ωB97M-V in C-PCM": 65.8}, {"member": "HF₂⁻ with NH₄⁺", "note": "Associative. Its zero leaves out the coming together of HF₂⁻ and NH₄⁺ from a dilute bath, whose free energy is +11 kJ/mol by ωB97M-V at 1 mol/L, from three waters round each.", "ωB97M-V": 65.5, "PBE0-D3(BJ)": 55.4, "r²SCAN-D4": 45.8, "LC-ωPBE-D3(BJ)": 70.0, "CCSD(T)": 73.9, "ωB97M-V in C-PCM": 66.9}, {"member": "water, helped by H₃PO₄", "note": "Associative.", "ωB97M-V": 94.5, "PBE0-D3(BJ)": 78.5, "r²SCAN-D4": 73.3, "LC-ωPBE-D3(BJ)": 91.2, "ωB97M-V in C-PCM": 92.3}, {"member": "water, helped by NH₃", "note": "Associative.", "ωB97M-V": 69.2, "PBE0-D3(BJ)": 57.5, "r²SCAN-D4": 44.9, "LC-ωPBE-D3(BJ)": 69.5, "CCSD(T)": 81.4, "ωB97M-V in C-PCM": 71.2}, {"member": "NH₂O⁻", "note": "Associative. Its record lists a doubt.", "ωB97M-V": 65.3, "PBE0-D3(BJ)": 67.5, "r²SCAN-D4": 63.0, "LC-ωPBE-D3(BJ)": 71.3, "CCSD(T)": 76.4, "ωB97M-V in C-PCM": 62.7}, {"member": "H₂O₂, as an oxidant", "note": "Oxidation in several steps.", "ωB97M-V": 122.9, "PBE0-D3(BJ)": 99.7, "r²SCAN-D4": 61.2, "LC-ωPBE-D3(BJ)": 140.8, "CCSD(T)": 121.4, "ωB97M-V in C-PCM": 124.3}, {"member": "HO₂⁻, as an oxidant", "note": "Oxidation in several steps.", "ωB97M-V": 63.9, "PBE0-D3(BJ)": 53.7, "r²SCAN-D4": 32.7, "LC-ωPBE-D3(BJ)": 86.5, "CCSD(T)": 50.3, "ωB97M-V in C-PCM": 59.1}, {"member": "peracetic acid, as an oxidant", "note": "Oxidation in several steps.", "ωB97M-V": 99.6, "PBE0-D3(BJ)": 78.8, "LC-ωPBE-D3(BJ)": 116.5, "ωB97M-V in C-PCM": 108.4}, {"member": "H₂O₂ with HF, as an oxidant", "note": "Oxidation in several steps. Its zero leaves out the coming together of HF and H₂O₂ from a dilute bath, whose free energy is +10 kJ/mol by ωB97M-V at 1 mol/L, from three waters round each.", "ωB97M-V": 115.6, "PBE0-D3(BJ)": 88.1, "r²SCAN-D4": 51.8, "LC-ωPBE-D3(BJ)": 131.5, "CCSD(T)": 109.2, "ωB97M-V in C-PCM": 112.7}, {"member": "H₂O₂ with F⁻, as an oxidant", "note": "Oxidation in several steps. Its zero leaves out the coming together of F⁻ and H₂O₂ from a dilute bath, whose free energy is −6 kJ/mol by ωB97M-V at 1 mol/L, from three waters round each.", "ωB97M-V": 119.4, "PBE0-D3(BJ)": 98.0, "LC-ωPBE-D3(BJ)": 143.9, "CCSD(T)": 111.0, "ωB97M-V in C-PCM": 109.1}, {"member": "H₂O₂ with NH₃, as an oxidant", "note": "Oxidation in several steps. Its zero leaves out the coming together of NH₃ and H₂O₂ from a dilute bath, whose free energy is +3 kJ/mol by ωB97M-V at 1 mol/L, from three waters round each.", "ωB97M-V": 76.8, "PBE0-D3(BJ)": 57.4, "LC-ωPBE-D3(BJ)": 96.7, "CCSD(T)": 65.9, "ωB97M-V in C-PCM": 79.7}, {"member": "H₂O₂ with HCl, as an oxidant", "note": "Oxidation in several steps. Its zero leaves out the coming together of Cl⁻, H₃O⁺ and H₂O₂ from a dilute bath, whose free energy is +42 kJ/mol by ωB97M-V at 1 mol/L, from three waters round each.", "ωB97M-V": 107.6, "PBE0-D3(BJ)": 93.3, "r²SCAN-D4": 63.2, "LC-ωPBE-D3(BJ)": 120.8, "CCSD(T)": 104.2, "ωB97M-V in C-PCM": 102.7}, {"member": "peracetic acid with HF, as an oxidant", "note": "Oxidation in several steps. Its zero leaves out the coming together of C₂H₄O₃ and HF from a dilute bath, whose free energy is +7 kJ/mol by ωB97M-V at 1 mol/L, from three waters round each.", "ωB97M-V": 102.6, "PBE0-D3(BJ)": 81.3, "r²SCAN-D4": 49.0, "LC-ωPBE-D3(BJ)": 116.4, "ωB97M-V in C-PCM": 108.9}, {"member": "H₂SO₅, as an oxidant", "note": "Oxidation in several steps. Its zero leaves out the coming together of HSO₅⁻ and H₃O⁺ from a dilute bath, whose free energy is +20 kJ/mol by ωB97M-V at 1 mol/L, from three waters round each.", "ωB97M-V": 96.8, "PBE0-D3(BJ)": 74.3, "LC-ωPBE-D3(BJ)": 107.8, "ωB97M-V in C-PCM": 97.6}, {"member": "ClO⁻, as an oxidant", "note": "Oxidation in several steps.", "ωB97M-V": 67.0, "PBE0-D3(BJ)": 53.7, "r²SCAN-D4": 26.8, "LC-ωPBE-D3(BJ)": 89.3, "CCSD(T)": 63.2, "ωB97M-V in C-PCM": 61.3}]}, {"quantity": "the path's highest free energy above the separate reactants at 25 °C, in kJ/mol", "methods_and_checks": ["Each cluster is a free molecule, whose name gives the bond that breaks after a dash, or as atoms 1 and 2 of its SMILES, and one step's rate isn't a film's etch rate. The functionals' values are def2-TZVPD single points by PySCF 2.15.1, in SMD water unless another continuum is named, on B3LYP-D4's structures, which a learned potential proposed, and with B3LYP-D4's vibrations. Any CCSD(T) is Psi4 1.11's DLPNO, with MP2's correction to the basis limit and ωB97M-V's solvation. The separate reactants are the cluster alone, and the etchant with its waters, each at 1 mol/L but for water, which is pure. Every method's barrier is along the path whose top is the lowest found by ωB97M-V, though it may start from a minimum beside that path, and every method's highest free energy is on that same path, which needn't be the lowest by the other methods. These calculations missed their check against measurements. ωB97M-V's barriers are 13 kJ/mol (17%) off on average for molecules in water, and order 49 of 53 clearly different pairs rightly, but its differences are about as far off as the measured ones are large. Against films' etch rates it's 27 kJ/mol (30%) off for Si, Ge and their compounds, and 44 (54%) too low for metals' oxides. It orders only 24 of 35 clear pairs of films rightly, and wrongly makes nitride faster than silica in dilute HF, and Ge slower than Si in H₂O₂.", {"for": ["OH⁻", "H₃O⁺ (hydrolysis)", "water, helped by H₃PO₄", "water, helped by NH₃"], "about": "Water's own path also runs in such a bath, so a barrier above water's doesn't mean that this etchant slows the step."}, {"for": ["H₃O⁺ (hydrolysis)"], "about": "H₃O⁺ has to stay beside the bond, and one of its own few waters attacks, so its barrier is probably higher than in a bath. "}, {"for": ["HF with H₃O⁺", "F⁻ with NH₄⁺", "HF₂⁻ with NH₄⁺", "H₂O₂ with HF, as an oxidant", "H₂O₂ with F⁻, as an oxidant", "H₂O₂ with NH₃, as an oxidant", "H₂O₂ with HCl, as an oxidant", "peracetic acid with HF, as an oxidant", "H₂SO₅, as an oxidant"], "about": "The etchant's parts start together, and the cost of bringing them together from a dilute bath is left out."}, {"for": ["H₂O₂, as an oxidant", "HO₂⁻, as an oxidant", "peracetic acid, as an oxidant", "H₂O₂ with HF, as an oxidant", "H₂O₂ with F⁻, as an oxidant", "H₂O₂ with NH₃, as an oxidant", "H₂O₂ with HCl, as an oxidant", "peracetic acid with HF, as an oxidant", "H₂SO₅, as an oxidant"], "about": "In our oxidations by peroxides, ωB97M-V is on average 14 kJ/mol (about 12% of the barrier) above CCSD(T) at 100 highest saddles whose O–O is over 1.7 Å, by up to 49, but on average level with it at 292 shorter ones. So a barrier with a long O–O is probably too high, and its choice between two mechanisms with unlike O–O lengths is unreliable."}, {"for": ["H₂O₂, as an oxidant", "HO₂⁻, as an oxidant", "peracetic acid, as an oxidant", "H₂O₂ with HF, as an oxidant", "H₂O₂ with F⁻, as an oxidant", "H₂O₂ with NH₃, as an oxidant", "H₂O₂ with HCl, as an oxidant", "peracetic acid with HF, as an oxidant", "H₂SO₅, as an oxidant", "ClO⁻, as an oxidant"], "about": "The products' complex is the lowest oxidised form that was found, which may lie further steps beyond the last saddle."}, {"for": ["ClO⁻, as an oxidant"], "about": "The search sought only the transfer of the oxidant's O, and not of its Cl, which may be much faster."}], "members": [{"member": "water", "ωB97M-V": 96.8, "PBE0-D3(BJ)": 83.3, "r²SCAN-D4": 74.3, "LC-ωPBE-D3(BJ)": 97.6, "CCSD(T)": 106.2, "ωB97M-V in C-PCM": 100.5}, {"member": "OH⁻", "ωB97M-V": 32.3, "PBE0-D3(BJ)": 35.5, "r²SCAN-D4": 25.8, "LC-ωPBE-D3(BJ)": 41.5, "CCSD(T)": 38.5, "ωB97M-V in C-PCM": 26.2}, {"member": "H₃O⁺ (hydrolysis)", "PBE0-D3(BJ)": 104.5, "r²SCAN-D4": 91.3, "LC-ωPBE-D3(BJ)": 115.4, "CCSD(T)": 122.0, "ωB97M-V in C-PCM": 118.3}, {"member": "HF", "ωB97M-V": 64.4, "PBE0-D3(BJ)": 55.8, "r²SCAN-D4": 46.7, "LC-ωPBE-D3(BJ)": 68.3, "CCSD(T)": 71.7, "ωB97M-V in C-PCM": 66.1}, {"member": "F⁻", "ωB97M-V": 68.2, "PBE0-D3(BJ)": 65.5, "LC-ωPBE-D3(BJ)": 80.4, "CCSD(T)": 79.0, "ωB97M-V in C-PCM": 57.5}, {"member": "HF₂⁻", "ωB97M-V": 58.9, "PBE0-D3(BJ)": 56.5, "r²SCAN-D4": 48.5, "LC-ωPBE-D3(BJ)": 65.5, "CCSD(T)": 68.0, "ωB97M-V in C-PCM": 54.0}, {"member": "HF with H₃O⁺", "ωB97M-V": 67.5, "PBE0-D3(BJ)": 62.2, "r²SCAN-D4": 49.5, "LC-ωPBE-D3(BJ)": 73.0, "CCSD(T)": 72.9, "ωB97M-V in C-PCM": 74.8}, {"member": "F⁻ with NH₄⁺", "ωB97M-V": 76.0, "PBE0-D3(BJ)": 65.1, "r²SCAN-D4": 51.9, "LC-ωPBE-D3(BJ)": 85.3, "CCSD(T)": 83.0, "ωB97M-V in C-PCM": 65.8}, {"member": "HF₂⁻ with NH₄⁺", "ωB97M-V": 65.5, "PBE0-D3(BJ)": 55.4, "r²SCAN-D4": 45.8, "LC-ωPBE-D3(BJ)": 70.0, "CCSD(T)": 73.9, "ωB97M-V in C-PCM": 66.9}, {"member": "water, helped by H₃PO₄", "ωB97M-V": 94.5, "PBE0-D3(BJ)": 78.5, "r²SCAN-D4": 73.3, "LC-ωPBE-D3(BJ)": 91.2, "ωB97M-V in C-PCM": 92.3}, {"member": "water, helped by NH₃", "ωB97M-V": 69.2, "PBE0-D3(BJ)": 57.5, "r²SCAN-D4": 44.9, "LC-ωPBE-D3(BJ)": 69.5, "CCSD(T)": 81.4, "ωB97M-V in C-PCM": 71.2}, {"member": "NH₂O⁻", "ωB97M-V": 46.9, "PBE0-D3(BJ)": 43.3, "r²SCAN-D4": 37.9, "LC-ωPBE-D3(BJ)": 55.1, "CCSD(T)": 57.8, "ωB97M-V in C-PCM": 39.3}, {"member": "H₂O₂, as an oxidant", "ωB97M-V": 122.9, "PBE0-D3(BJ)": 99.7, "r²SCAN-D4": 61.2, "LC-ωPBE-D3(BJ)": 140.8, "CCSD(T)": 121.4, "ωB97M-V in C-PCM": 124.3}, {"member": "HO₂⁻, as an oxidant", "ωB97M-V": 61.4, "PBE0-D3(BJ)": 45.2, "r²SCAN-D4": 20.6, "LC-ωPBE-D3(BJ)": 86.5, "CCSD(T)": 49.0, "ωB97M-V in C-PCM": 50.0}, {"member": "peracetic acid, as an oxidant", "ωB97M-V": 99.6, "PBE0-D3(BJ)": 78.8, "LC-ωPBE-D3(BJ)": 116.5, "ωB97M-V in C-PCM": 108.4}, {"member": "H₂O₂ with HF, as an oxidant", "ωB97M-V": 115.6, "PBE0-D3(BJ)": 88.1, "r²SCAN-D4": 51.8, "LC-ωPBE-D3(BJ)": 131.5, "CCSD(T)": 109.2, "ωB97M-V in C-PCM": 112.7}, {"member": "H₂O₂ with F⁻, as an oxidant", "ωB97M-V": 119.4, "PBE0-D3(BJ)": 98.0, "LC-ωPBE-D3(BJ)": 143.9, "CCSD(T)": 111.0, "ωB97M-V in C-PCM": 109.1}, {"member": "H₂O₂ with NH₃, as an oxidant", "ωB97M-V": 76.8, "PBE0-D3(BJ)": 57.4, "LC-ωPBE-D3(BJ)": 96.7, "CCSD(T)": 65.9, "ωB97M-V in C-PCM": 79.7}, {"member": "H₂O₂ with HCl, as an oxidant", "ωB97M-V": 107.6, "PBE0-D3(BJ)": 93.3, "r²SCAN-D4": 63.2, "LC-ωPBE-D3(BJ)": 120.8, "CCSD(T)": 104.2, "ωB97M-V in C-PCM": 102.7}, {"member": "peracetic acid with HF, as an oxidant", "ωB97M-V": 102.6, "PBE0-D3(BJ)": 81.3, "r²SCAN-D4": 49.0, "LC-ωPBE-D3(BJ)": 116.4, "ωB97M-V in C-PCM": 108.9}, {"member": "H₂SO₅, as an oxidant", "ωB97M-V": 96.8, "PBE0-D3(BJ)": 74.3, "LC-ωPBE-D3(BJ)": 107.8, "ωB97M-V in C-PCM": 97.6}, {"member": "ClO⁻, as an oxidant", "ωB97M-V": 67.0, "PBE0-D3(BJ)": 53.7, "r²SCAN-D4": 26.8, "LC-ωPBE-D3(BJ)": 89.3, "CCSD(T)": 63.2, "ωB97M-V in C-PCM": 61.3}]}, {"quantity": "the free energy of the whole reaction with the neutral reagent, between separate molecules with no explicit water at 25 °C, in kJ/mol", "methods_and_checks": ["Each cluster is a free molecule, whose name gives the bond that breaks after a dash, or as atoms 1 and 2 of its SMILES, and one step's rate isn't a film's etch rate. The functionals' values are def2-TZVPD single points by PySCF 2.15.1, in SMD water unless another continuum is named, on B3LYP-D4's structures, which a learned potential proposed, and with B3LYP-D4's vibrations. Any CCSD(T) is Psi4 1.11's DLPNO, with MP2's correction to the basis limit and ωB97M-V's solvation. The separate reactants are the cluster alone, and the etchant with its waters, each at 1 mol/L but for water, which is pure.", "Against eight measured equilibria, ωB97M-V's net reactions are 28 kJ/mol (109%) too favourable for the four in which HF replaces a borate's OH, and 6 (47%) off on average for the rest.", {"for": ["HF"], "about": "Against the NBS tables (Wagman et al., J. Phys. Chem. Ref. Data 11, Suppl. 2, 1982), ωB97M-V in SMD hydrates a lone HF 14 kJ/mol (43%) too weakly, and a water 4 kJ/mol (16%) too strongly, which by itself makes the side with HF too high."}], "members": [{"member": "water", "ωB97M-V": -91.1, "PBE0-D3(BJ)": -84.4, "r²SCAN-D4": -98.3, "LC-ωPBE-D3(BJ)": -86.8, "CCSD(T)": -89.6, "ωB97M-V in C-PCM": -98.5}, {"member": "HF", "ωB97M-V": -126.9, "PBE0-D3(BJ)": -117.9, "r²SCAN-D4": -134.8, "LC-ωPBE-D3(BJ)": -121.4, "CCSD(T)": -125.4, "ωB97M-V in C-PCM": -131.7}, {"member": "H₂O₂, as an oxidant", "ωB97M-V": -448.6, "PBE0-D3(BJ)": -442.6, "r²SCAN-D4": -447.5, "LC-ωPBE-D3(BJ)": -448.8, "CCSD(T)": -459.9, "ωB97M-V in C-PCM": -446.1}, {"member": "peracetic acid, as an oxidant", "ωB97M-V": -452.0, "PBE0-D3(BJ)": -443.6, "r²SCAN-D4": -441.3, "LC-ωPBE-D3(BJ)": -453.2, "CCSD(T)": -460.6, "ωB97M-V in C-PCM": -447.5}, {"member": "H₂SO₅, as an oxidant", "ωB97M-V": -470.8, "PBE0-D3(BJ)": -464.7, "r²SCAN-D4": -462.1, "LC-ωPBE-D3(BJ)": -474.5, "CCSD(T)": -479.7, "ωB97M-V in C-PCM": -467.3}], "agreement": {"margin": 4.0, "all methods": {"on_each_member's_sign": {"agree": 5, "disagree": 0}, "on_each_pair's_order": {"agree": 9, "disagree": 1}}, "PBE0-D3(BJ) against ωB97M-V": {"on_each_member's_sign": {"agree": 5, "disagree": 0}, "on_each_pair's_order": {"agree": 9, "disagree": 0, "too_close_to_tell": 1}, "mean_difference": 7.24, "mean_absolute_difference_as_percent_of_the_mean_size": 2.3, "mean_absolute_difference_in_changes_between_members_as_percent_of_their_mean_size": 0.8}, "r²SCAN-D4 against ωB97M-V": {"on_each_member's_sign": {"agree": 5, "disagree": 0}, "on_each_pair's_order": {"agree": 9, "disagree": 0, "too_close_to_tell": 1}, "mean_difference": 1.08, "mean_absolute_difference_as_percent_of_the_mean_size": 2.2, "mean_absolute_difference_in_changes_between_members_as_percent_of_their_mean_size": 4.9}, "LC-ωPBE-D3(BJ) against ωB97M-V": {"on_each_member's_sign": {"agree": 5, "disagree": 0}, "on_each_pair's_order": {"agree": 9, "disagree": 0, "too_close_to_tell": 1}, "mean_difference": 0.94, "mean_absolute_difference_as_percent_of_the_mean_size": 0.9, "mean_absolute_difference_in_changes_between_members_as_percent_of_their_mean_size": 2.2}, "CCSD(T) against ωB97M-V": {"on_each_member's_sign": {"agree": 5, "disagree": 0}, "on_each_pair's_order": {"agree": 9, "disagree": 0, "too_close_to_tell": 1}, "mean_difference": -5.16, "mean_absolute_difference_as_percent_of_the_mean_size": 2.0, "mean_absolute_difference_in_changes_between_members_as_percent_of_their_mean_size": 3.3}, "ωB97M-V in C-PCM against ωB97M-V": {"on_each_member's_sign": {"agree": 5, "disagree": 0}, "on_each_pair's_order": {"agree": 9, "disagree": 0, "too_close_to_tell": 1}, "mean_difference": -0.34, "mean_absolute_difference_as_percent_of_the_mean_size": 1.4, "mean_absolute_difference_in_changes_between_members_as_percent_of_their_mean_size": 3.0}}}]}